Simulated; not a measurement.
{"formula": "C32H34", "space_group": "P-1", "property": "electric field gradients and quadrupole couplings", "method": {"name": "r²SCAN+rVV10", "program": "dft", "known_error": "In our tests on 74 crystals, 83 quadrupole couplings of various elements lay typically 10% from the measured ones, and within 25% four times in five, though small ones can be far off."}, "notes": ["The gradients are for atoms at rest. Vzz is the tensor's principal value of largest size. A coupling is the size of eQVzz/h, for the isotope's tabulated quadrupole moment Q (Stone, IAEA, INDC(NDS)-0833, 2021). A site's number counts its element's sites in the structure's order.", "Our tests had no ²H. Where water or a CH₃, NH₃ or NH₄ group turns, a measured coupling is an average, and can be far smaller.", "The remaining notes are on the crystal's structure and ground state.", "In a crystal of molecules, the gap in r²SCAN+rVV10 was typically 35 to 45% narrower than by G₀W₀ in our tests."], "caution": "Some of these results are doubtful; see the notes after them.", "values": {"sites": {"C1": {"Vzz_1e21_V_per_m2": 2.59, "asymmetry": 0.21}, "C2": {"Vzz_1e21_V_per_m2": 2.96, "asymmetry": 0.19}, "C3": {"Vzz_1e21_V_per_m2": 2.75, "asymmetry": 0.35}, "C4": {"Vzz_1e21_V_per_m2": 0.6, "asymmetry": 0.35}, "C5": {"Vzz_1e21_V_per_m2": 2.97, "asymmetry": 0.09}, "C6": {"Vzz_1e21_V_per_m2": 2.71, "asymmetry": 0.15}, "C7": {"Vzz_1e21_V_per_m2": 2.71, "asymmetry": 0.43}, "C8": {"Vzz_1e21_V_per_m2": -0.77, "asymmetry": 0.89}, "C9": {"Vzz_1e21_V_per_m2": -0.42, "asymmetry": 0.5}, "C10": {"Vzz_1e21_V_per_m2": 2.68, "asymmetry": 0.2}, "C11": {"Vzz_1e21_V_per_m2": -0.74, "asymmetry": 0.86}, "C12": {"Vzz_1e21_V_per_m2": 2.92, "asymmetry": 0.23}, "C13": {"Vzz_1e21_V_per_m2": 2.6, "asymmetry": 0.2}, "C14": {"Vzz_1e21_V_per_m2": -0.7, "asymmetry": 0.8}, "C15": {"Vzz_1e21_V_per_m2": 0.59, "asymmetry": 0.3}, "C16": {"Vzz_1e21_V_per_m2": -0.73, "asymmetry": 0.83}, "H1": {"Vzz_1e21_V_per_m2": 2.81, "asymmetry": 0.0, "Vzz_axis": "along a (towards a neighbouring C)", "isotope": "2H", "quadrupole_coupling_size_MHz": 0.194, "highest_NQR_line_MHz": 0.146}, "H2": {"Vzz_1e21_V_per_m2": 2.79, "asymmetry": 0.01, "Vzz_axis": "towards a neighbouring C", "isotope": "2H", "quadrupole_coupling_size_MHz": 0.193, "highest_NQR_line_MHz": 0.145}, "H3": {"Vzz_1e21_V_per_m2": 2.88, "asymmetry": 0.06, "Vzz_axis": "towards a neighbouring C", "isotope": "2H", "quadrupole_coupling_size_MHz": 0.199, "highest_NQR_line_MHz": 0.152}, "H4": {"Vzz_1e21_V_per_m2": 2.9, "asymmetry": 0.07, "Vzz_axis": "towards a neighbouring C", "isotope": "2H", "quadrupole_coupling_size_MHz": 0.201, "highest_NQR_line_MHz": 0.154}, "H5": {"Vzz_1e21_V_per_m2": 2.88, "asymmetry": 0.06, "Vzz_axis": "towards a neighbouring C", "isotope": "2H", "quadrupole_coupling_size_MHz": 0.199, "highest_NQR_line_MHz": 0.152}, "H6": {"Vzz_1e21_V_per_m2": 2.82, "asymmetry": 0.01, "Vzz_axis": "towards a neighbouring C", "isotope": "2H", "quadrupole_coupling_size_MHz": 0.195, "highest_NQR_line_MHz": 0.147}, "H7": {"Vzz_1e21_V_per_m2": 2.77, "asymmetry": 0.02, "Vzz_axis": "towards a neighbouring C", "isotope": "2H", "quadrupole_coupling_size_MHz": 0.192, "highest_NQR_line_MHz": 0.145}, "H8": {"Vzz_1e21_V_per_m2": 2.9, "asymmetry": 0.06, "Vzz_axis": "towards a neighbouring C", "isotope": "2H", "quadrupole_coupling_size_MHz": 0.2, "highest_NQR_line_MHz": 0.153}, "H9": {"Vzz_1e21_V_per_m2": 2.79, "asymmetry": 0.01, "Vzz_axis": "towards a neighbouring C", "isotope": "2H", "quadrupole_coupling_size_MHz": 0.193, "highest_NQR_line_MHz": 0.145}, "H10": {"Vzz_1e21_V_per_m2": 2.88, "asymmetry": 0.07, "Vzz_axis": "towards a neighbouring C", "isotope": "2H", "quadrupole_coupling_size_MHz": 0.199, "highest_NQR_line_MHz": 0.152}, "H11": {"Vzz_1e21_V_per_m2": 2.77, "asymmetry": 0.01, "Vzz_axis": "towards a neighbouring C", "isotope": "2H", "quadrupole_coupling_size_MHz": 0.192, "highest_NQR_line_MHz": 0.144}, "H12": {"Vzz_1e21_V_per_m2": 2.9, "asymmetry": 0.06, "Vzz_axis": "towards a neighbouring C", "isotope": "2H", "quadrupole_coupling_size_MHz": 0.2, "highest_NQR_line_MHz": 0.153}, "H13": {"Vzz_1e21_V_per_m2": 2.76, "asymmetry": 0.01, "Vzz_axis": "towards a neighbouring C", "isotope": "2H", "quadrupole_coupling_size_MHz": 0.191, "highest_NQR_line_MHz": 0.143}, "H14": {"Vzz_1e21_V_per_m2": 2.89, "asymmetry": 0.06, "Vzz_axis": "towards a neighbouring C", "isotope": "2H", "quadrupole_coupling_size_MHz": 0.2, "highest_NQR_line_MHz": 0.153}, "H15": {"Vzz_1e21_V_per_m2": 2.82, "asymmetry": 0.0, "Vzz_axis": "towards a neighbouring C", "isotope": "2H", "quadrupole_coupling_size_MHz": 0.195, "highest_NQR_line_MHz": 0.146}, "H16": {"Vzz_1e21_V_per_m2": 2.77, "asymmetry": 0.02, "Vzz_axis": "towards a neighbouring C", "isotope": "2H", "quadrupole_coupling_size_MHz": 0.192, "highest_NQR_line_MHz": 0.145}, "H17": {"Vzz_1e21_V_per_m2": 2.81, "asymmetry": 0.01, "Vzz_axis": "towards a neighbouring C", "isotope": "2H", "quadrupole_coupling_size_MHz": 0.194, "highest_NQR_line_MHz": 0.146}}}, "structure": {"cell": {"a": 6.036, "b": 8.764, "c": 10.576, "alpha": 97.09, "beta": 97.24, "gamma": 97.69}, "sites": [["C", "2i", 0.019, 0.0597, 0.2657], ["C", "2i", 0.0461, 0.9163, 0.304], ["C", "2i", 0.093, 0.5972, 0.6175], ["C", "2i", 0.0922, 0.6624, 0.8623], ["C", "2i", 0.1171, 0.1617, 0.6357], ["C", "2i", 0.1324, 0.4736, 0.4048], ["C", "2i", 0.1708, 0.8714, 0.7124], ["C", "2i", 0.1626, 0.5012, 0.8704], ["C", "2i", 0.1907, 0.7073, 0.7407], ["C", "2i", 0.2234, 0.5688, 0.5196], ["C", "2i", 0.2406, 0.7784, 0.9708], ["C", "2i", 0.3103, 0.0966, 0.6171], ["C", "2i", 0.3364, 0.953, 0.6549], ["C", "2i", 0.3979, 0.517, 0.8243], ["C", "2i", 0.4338, 0.6855, 0.7961], ["C", "2i", 0.4762, 0.7955, 0.9246], ["H", "2i", 0.0885, 0.3362, 0.1385], ["H", "2i", 0.0438, 0.4092, 0.8083], ["H", "2i", 0.0937, 0.2717, 0.6032], ["H", "2i", 0.1477, 0.1186, 0.2183], ["H", "2i", 0.1965, 0.866, 0.2874], ["H", "2i", 0.1692, 0.473, 0.9682], ["H", "2i", 0.1779, 0.8899, 0.9819], ["H", "2i", 0.2392, 0.456, 0.3308], ["H", "2i", 0.2431, 0.7343, 0.0631], ["H", "2i", 0.3993, 0.6218, 0.5324], ["H", "2i", 0.3965, 0.4341, 0.7381], ["H", "2i", 0.4411, 0.1571, 0.572], ["H", "2i", 0.3921, 0.2362, 0.0069], ["H", "2i", 0.4876, 0.9038, 0.6383], ["H", "2i", 0.4385, 0.2914, 0.2661], ["H", "2i", 0.4702, 0.0848, 0.0903], ["H", "2i", 0.4684, 0.5039, 0.1032]], "relaxed_in": "r²SCAN+rVV10", "starting_structure": "a measured one from the Crystallography Open Database"}, "ground_state": {"method": "r²SCAN+rVV10", "program": "dft", "energy_above_hull_meV_per_atom": 123, "magnetic_order": "none"}, "notes_on_the_results": {"notes": ["Where the asymmetry is near 1, Vzz's sign and axis say little.", "The remaining notes are on the crystal's structure and ground state.", "Its volume ends 7% smaller than in the measured structure from which it began. The calculation leaves out thermal and zero-point expansion."]}, "run_times": {"this_property": ["r²SCAN+rVV10 single point with electric field gradients (66 atoms, 72 k-points): 19 s on 16 vCPUs (AMD EPYC)."]}}